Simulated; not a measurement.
{"formula": "Cs2Ca3F8", "space_group": "C2/m", "property": "band gap", "method": {"name": "HSE06, without phonons or spin–orbit coupling, but for the values that name the coupling", "program": "dft"}, "notes": ["HSE06's band edges were sought on its k-mesh, at points where the ground state's bands lie at or near their edges, and where its own levels pointed to a narrower gap. So a place that symmetry doesn't fix is usually taken from those bands, and is only rough.", "Coordinates of k are in the reciprocal axes of the conventional cell."], "structure": {"cell": {"a": 13.833, "b": 7.133, "c": 6.056, "beta": 109.81}, "sites": [["Cs", "4i", 0.2792, 0, 0.8325], ["Ca", "2a", 0, 0, 0], ["Ca", "4h", 0, 0.2572, 0.5], ["F", "4i", 0.0827, 0, 0.3994], ["F", "4i", 0.4018, 0, 0.5231], ["F", "8j", 0.0904, 0.2125, 0.8801]], "relaxed_in": "r²SCAN", "starting_structure": "a calculated one from the Alexandria database"}, "values": {"band_gap_eV": 8.06, "gap_type": "indirect", "valence_top_at": "near k = (0, 0.55, 0)", "conduction_bottom_at": "Γ", "least_direct_gap_eV": 8.16, "least_direct_gap_at": "Γ", "band_gap_with_spin_orbit_eV": 8.05}, "ground_state": {"method": "r²SCAN", "program": "dft", "energy_above_hull_meV_per_atom": 90, "band_gap_eV": 6.83, "magnetic_order": "none"}, "notes_on_the_results": {"notes": ["The gap with spin–orbit coupling is HSE06's, less the 0.01 eV that the coupling takes from the gap in r²SCAN on this structure."], "on_the_method": {"known_error": "In our tests on 19 halides to which it gave over 6 eV, HSE06 was 2 eV narrower than the measured gap on average."}}, "run_times": {"this_property": ["HSE06 single point with band energies (13 atoms, 24 k-points, bands at 5 k-points): 33 s on 16 vCPUs (Intel Xeon).", "r²SCAN+SOC single point with band energies (13 atoms, 32 k-points, with a search for the band edges over many further k-points): 7 s on 16 vCPUs (AMD EPYC).", "Together these used 11 vCPU-minutes.", "Of these, the runs added for a study of the band edges with spin–orbit coupling (methods run: r²SCAN+SOC) used 1.9 vCPU-minutes.", "A calculation may also rest on runs that weren't added for it."]}}